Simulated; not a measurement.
{"formula": "Y5NS4", "space_group": "I4/mmm", "property": "relaxed structure and formation energy", "method": {"name": "r²SCAN", "program": "dft", "known_error": "On compounds other than oxides and halides in our tests, it missed measured formation enthalpies by 0.06 eV per atom and volumes by 1.6% on average. Its competing phases and elements may have used any of our builds. Put on one zero, their energies agreed within 0.13 meV per atom in nine of ten, but about one magnetic run in fifty ended in another state."}, "notes": ["A learned potential took the relaxation's first steps, and DFT finished it. No distortion of lower symmetry was looked for, except any that an order of spins or orbitals brings, so the crystal may be unstable against one.", "The hull is built from a list of measured and predicted phases of these elements, in the same method. Most of those were relaxed by a learned potential and then loosely by DFT, which in a few left the potential's cell as it was.", "In our tests the cohesive energies of 22 transition metals missed by 0.4 eV per atom on average, and a compound carries its elements' errors in proportion.", "The states at the Fermi level are averaged over about 0.1 eV.", "A label such as Y1 counts that element's sites, in the structure's order.", "The formation energy is relative to hcp Y (ferromagnetic in r²SCAN, unlike the real metal; the moments lower that metal by about 40 meV per Y atom), N₂ molecules and orthorhombic S₈.", "Our list of phases has no other structure of this formula, so none was compared."], "values": {"formation_energy_eV_per_atom": -2.136, "energy_above_hull_meV_per_atom": 68, "cohesive_energy_eV_per_atom": 5.86, "band_gap_eV": 0.0, "states_at_fermi_level_per_eV_per_atom": 0.33, "unenhanced_sommerfeld_coefficient_mJ_per_K2_per_mol_of_atoms": 0.79, "density_g_per_cm3": 4.88, "volume_Å3_per_atom": 19.97, "magnetic_order": "none", "dimensions_of_bonding": 3, "is_polar": false, "nearest_neighbours_Å": {"Y–N": 2.32, "Y–S": 2.7}, "neighbours": {"Y1": "2 S at 2.70 Å, 4 N at 2.71 Å and 8 Y at 3.57 Å [YS₂N₄ octahedron]", "Y2": "6 S (4 at 2.72, 1 at 2.79 and 1 at 2.81 Å) [YS₆ octahedron, angles 86 to 94°]", "Y3": "1 N at 2.32 Å, 5 S (4 at 2.73 and 1 at 2.99 Å) and 4 Y at 3.57 Å [YNS₅ octahedron, angles 82 to 98°]", "N": "6 Y (2 at 2.32 and 4 at 2.71 Å, the nearest two 180° apart)", "S1": "6 Y (1 at 2.70, 4 at 2.73 and 1 at 2.81 Å)", "S2": "6 Y (4 at 2.72, 1 at 2.79 and 1 at 2.99 Å)"}, "lowest_mixture_of_other_formulas": [{"formula": "YS", "space_group": "Fm-3m", "share_of_atoms": 0.7, "formation_energy_eV_per_atom": -2.264, "structure_is_from": "the Materials Project"}, {"formula": "Y3N2S", "space_group": "P-3m1", "share_of_atoms": 0.3, "formation_energy_eV_per_atom": -2.062, "structure_is_from": "OQMD"}], "energy_above_that_mixture_meV_per_atom": 68}, "structure": {"cell": {"a": 3.831, "c": 27.206}, "sites": [["Y", "2a", 0, 0, 0], ["Y", "4e", 0, 0, 0.2023], ["Y", "4e", 0, 0, 0.4146], ["N", "2b", 0, 0, 0.5], ["S", "4e", 0, 0, 0.0992], ["S", "4e", 0, 0, 0.3048]], "relaxed_in": "r²SCAN", "before_relaxation": {"source": "a calculated one from the Alexandria database", "space_group": "I4/mmm", "cell": {"a": 3.84, "c": 27.36}, "sites": [["Y", "2a", 0, 0, 0], ["Y", "4e", 0, 0, 0.203], ["Y", "4e", 0, 0, 0.415], ["N", "2b", 0, 0, 0.5], ["S", "4e", 0, 0, 0.0996], ["S", "4e", 0, 0, 0.3052]]}}, "notes_on_the_results": {"notes": ["Through its 4 N and 2 S, Y1 shares edges with 12 Y, and corners with 6 Y (Y–N/S–Y 180°). Through its 6 S, Y2 shares edges with 12 Y, and corners with 6 Y (Y–S–Y 172 to 180°). Through its 1 N and 5 S, Y3 shares edges with 12 Y, and corners with 6 Y (Y–N/S–Y 164 to 180°).", "No lower state came from starting with parallel or opposed spins."]}, "run_times": {"relaxation_and_ground_state": ["The learned potential PET-MAD, first guess at the structure, which DFT may not use (10 atoms): 11 s on 4 vCPUs (AMD EPYC).", "r²SCAN single point, 9 runs (10 atoms): from 9 s (200 k-points, light settings) to 20 s (484 k-points) on 4 vCPUs, summing to 1.9 min.", "r²SCAN single point, 4 runs (20 atoms, 100 k-points, spin-polarised, light settings): 11 to 13 s each on 16 vCPUs (AMD EPYC), summing to 49 s.", "r²SCAN relaxation (10 atoms, 200 k-points, 5 steps): 8 s on 16 vCPUs (AMD EPYC).", "r²SCAN single point with band energies (10 atoms, 200 k-points, bands at 119 k-points): 8 s on 16 vCPUs (AMD EPYC).", "Together these used 26 vCPU-minutes."]}}